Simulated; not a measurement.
{"property": "adsorption energy", "adsorbate": "AcOH", "adsorbate_name": "acetic acid", "adsorbate_formula": "C2H4O2", "surface": "bare rutile GeO₂(110)", "series": ["Adsorption of AcOH on the bare (110) faces of rutile oxides, changing the metal"], "definition": "The energy of the slab with one adsorbate, less those of the relaxed clean slab and the free adsorbate, so that a negative one means binding. It has no zero-point, thermal or spin–orbit term.", "method": "Plane-wave PAW DFT, with a dipole correction and Gaussian smearing of 0.01 eV, extrapolated to none. r²SCAN+rVV10 relaxed the slabs at a cutoff of 570 eV with the Γ point. rev-vdW-DF2, RPBE-D3, HSE06-D3 and ωB97M-V are self-consistent single points on those structures, at 510 eV (570 for ωB97M-V). D3 is the dftd3 library's, with zero damping for RPBE and Becke–Johnson damping for HSE06. The free adsorbate is in a box, at Γ. The DFT code's cutoffs are the middle of a smooth edge, and its single points have its search for lower electronic states. The slab's runs have no spin, and that with the adsorbate was tested for a magnetic state.", "slab": "The slab was cut from the bulk crystal, with 4 trilayers, of which the lowest 2 are held. Its back is bare and relaxed. Its cell has 96 O and 48 Ge, and one adsorbate on one side, which is 0.93 per nm².", "search": "The learned potential PET-MAD with D3 and another learned potential proposed poses from 240 starts and 48 further moves. DFT took a few steps in 12 trials, and went on to relax 7. The search was for the whole molecule, and didn't look for its reactions, whose products may lie much lower. Starts were put in contact, so a barrier may lie between the gas and a structure here.", "known_errors": "Against 25 measured energies of small molecules on bare MgO, TiO₂ and ZnO, r²SCAN+rVV10 passed our check. It missed them by 0.12 eV on average (20% of their mean), always binding too strongly, and changes between like cases by 0.08 eV (23%). The other methods' errors in the energies were 9% in rev-vdW-DF2, 17% in RPBE-D3, 24% in HSE06-D3 and 19% in ωB97M-V. In 76 adsorptions of molecules on silicon and, less often, its oxide and nitride, mostly weak ones, the mean differences from our values corrected to CCSD(T) were 8% (0.05 eV) for r²SCAN+rVV10, 10% for rev-vdW-DF2, 12% for ωB97M-V, 15% for RPBE-D3 and 17% for HSE06-D3. In 70 random cases, two searches that were at least as thorough as this one differed by over 0.05 eV in five (by up to 1.2 eV, or about 50%), and in a sixth only one of them found a minimum with the molecule whole. So a lower structure is missed in a few per cent or more. In 25 cases, 1.3 to 2 times the area moved the energy by 0.02 eV on average (1%), and 0.19 at most. In 27 cases on nine crystalline faces, a slab half as thick again moved it by 0.01 eV on average (1%) and 0.08 at most, but on rutile TiO₂(110) the thickness moved it by up to 0.3 eV (12%).", "notes": ["Binding on this face changes with the number of layers. On the bare slab, split water is bound about 0.1 eV (7%) more weakly than with five or six."], "adsorption_energy_eV": {"r²SCAN+rVV10": -1.61, "rev-vdW-DF2": -1.31, "RPBE-D3": -1.09, "HSE06-D3": -1.49, "ωB97M-V": -1.64}, "agreement": "The 5 functionals agree on the sign. They span 0.55 eV, or 34% of r²SCAN+rVV10's value.", "lower_product_from_another_start": {"about": "So in r²SCAN+rVV10 the whole adsorbate is at best metastable. The barrier to this wasn't calculated and may be high, and other products may lie lower.", "binding": "It is split into C2H3O2 (bonded to the surface's Ge) and H (bonded to the surface's O). Within the adsorbate 1 O–H bond opened.", "energy_from_the_same_zero_eV": {"r²SCAN+rVV10": -2.71, "rev-vdW-DF2": -2.24, "RPBE-D3": -1.9, "HSE06-D3": -2.57, "ωB97M-V": -2.76}}, "log10_of_the_desorption_rate_per_s": {"about": "Only an estimate, which takes the binding energy for the barrier. Its prefactor of 1e16 per second is assumed, and could be off by two or three powers of ten. Each 0.1 eV of error in the energy is about another, and r²SCAN+rVV10 mostly binds too strongly, so the true rate is probably higher, and may lie outside the range. A reaction may come first.", "150 °C": {"r²SCAN+rVV10": -3, "range_over_the_functionals": [-4, 3]}, "300 °C": {"r²SCAN+rVV10": 2, "range_over_the_functionals": [2, 6]}}, "in_r²SCAN+rVV10": {"geometry": {"about": "A bond here is a distance within 0.4 Å of the sum of two covalent radii, or 0.3 Å with H.", "binding": "1 of its O is bonded to 1 Ge of the surface. It donates 1 hydrogen bond.", "bonds_to_the_surface": {"adsorbate O (which had bonds to 1 C) to surface Ge (which had bonds to 5 O)": {"ang": [1.97], "bond_index_ICOBI": [0.41]}}, "hydrogen_bonds_ang": [{"adsorbate O–H···O": 1.96}], "height_of_its_lowest_O_over_the_outermost_O_ang": 0.69, "its_most_changed_bonds_free_and_adsorbed_ang": {"C–O": [[1.356, 1.305], [1.203, 1.248]], "O–H": [[0.968, 0.991]], "C–C": [[1.496, 1.478]]}, "largest_move_in_the_slab_but_for_H_ang": {"Ge": 0.18}, "shortest_distance_to_its_periodic_images_ang": 7.58}, "parts_of_the_energy_eV": {"straining_the_slab": 0.49, "straining_the_adsorbate": 0.24, "joining_the_two_in_those_shapes": -2.34}, "rVV10's_term_within_the_whole_eV": -0.34, "bader_charges_e": {"net_on_the_adsorbate's_atoms": 0.1, "at_its_closest_bonds_before_and_after": {"adsorbate O (which had bonds to 1 C)": [-1.23, -1.26], "surface Ge (which had bonds to 5 O)": [2.53, 2.59]}}, "dipole_of_the_free_adsorbate_debye": 1.77, "shift_of_the_vacuum_level_on_adsorption_eV": -1.1, "structure": {"about": "In Å, from the slab's nearest atom, with z along the outward normal.", "cell_ang": [[10.619, 0.0, 0.0], [3.333, 10.083, 0.0], [0.0, 0.0, 33.0]], "adsorbate": ["C 3.93 -2.29 2.52", "C 3.32 -1.40 1.51", "O 4.05 -0.80 0.69", "O 2.02 -1.36 1.53", "H 4.94 -1.97 2.74", "H 4.00 -3.28 2.05", "H 3.31 -2.37 3.41", "H 1.57 -0.73 0.91"], "nearest_atoms_of_the_slab": ["O 0.00 0.00 0.00", "Ge 4.06 -0.79 -1.28", "O 2.19 -0.72 -1.28", "Ge 1.09 0.88 -1.15", "O 3.56 -2.61 -1.20", "O 2.27 1.66 -0.03", "O 5.94 -0.89 -1.20", "O 4.59 1.01 -1.22", "O 3.57 -5.00 0.01", "O 5.88 -3.31 0.00", "Ge 1.74 -2.50 -1.51", "O -0.09 -2.40 -1.18", "Ge 4.72 -4.16 -1.09", "Ge -1.22 -0.81 -1.07", "Ge 6.41 0.87 -1.47", "O -0.10 0.05 -2.44", "Ge 3.44 2.54 -1.07", "Ge 7.05 -2.47 -1.07", "O 4.08 -0.81 -3.19"]}}, "orbital_levels_from_the_vacuum_eV": {"about": "A thin slab's edges differ from a thick crystal's, and may be those of either face. An empty level within 1.2 eV of the vacuum is left out.", "r²SCAN+rVV10": {"clean_slab_over_the_whole_zone": {"highest_filled": -8.26, "lowest_empty": -5.97}, "free_adsorbate": {"highest_filled": -6.82}, "with_the_adsorbate_on_the_mesh": {"highest_filled": -7.19, "lowest_empty": -4.85, "shares_of_those_on_the_adsorbate": [0.0, 0.01]}}, "HSE06": {"clean_slab_over_the_whole_zone": {"highest_filled": -9.12, "lowest_empty": -5.63}, "free_adsorbate": {"highest_filled": -7.8}, "with_the_adsorbate_on_the_mesh": {"highest_filled": -8.07, "lowest_empty": -4.5, "shares_of_those_on_the_adsorbate": [0.0, 0.01]}}}, "runs_below": "They are those on the slab with its adsorbate, and any that ran out of memory. The references' had like inputs, and are left out with their warnings. The first steps were stopped after six on purpose, which the DFT code can call a failure.", "run_times": ["relaxations with a learned potential, and not DFT (152 atoms): 34 s on one shared H100.", "search for poses with the learned potential PET-MAD-S 1.6.0 and D3 (152 atoms): 1,992 s on 16 vCPUs (AMD EPYC).", "r²SCAN+rVV10 first steps from several poses in the DFT code, 4 runs (152 atoms): 166 to 655 s each on 8 vCPUs (AMD EPYC, Intel Xeon).", "r²SCAN+rVV10 relaxation, 7 runs (152 atoms): 81 to 402 s each on 8 vCPUs (AMD EPYC, Intel Xeon).", "r²SCAN+rVV10 single point, 2 runs (152 atoms): 317 to 416 s each on 8 vCPUs (Intel Xeon).", "rev-vdW-DF2 and RPBE single points, 2 runs (152 atoms): 84 to 99 s each on 8 vCPUs (Intel Xeon).", "HSE06 single point, 2 runs (152 atoms): 568 to 833 s each on 8 vCPUs (Intel Xeon).", "run in the DFT code that needed more memory, 2 runs: 925 to 1,396 s each on 8 vCPUs (Intel Xeon).", "ωB97M-V single point, 2 runs (152 atoms): 1,484 to 2,330 s each on 16 vCPUs (Intel Xeon)."]}